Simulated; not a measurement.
{"compound": "V(C8H11)2", "formula": "C16H22V", "g_per_mol": 265.3, "ligands_with_charges_guessed_from_their_bond_lengths": {"C8H11": "CC1(C)C=C[CH-]C=C1, bound by 5 C"}, "crystal": "The start is a measured structure (at 200 K, Ernst et al., 2006, Zeitschrift f\\\"ur Kristallographie - New Crystal Structures 221 289; COD 8101983). As it's used here, it's in P2_1/c and is made of molecules, with 4 C16H22V in a primitive cell.", "method": "Plane-wave PAW DFT in VASP 6.6.1, at 520 eV, without spin–orbit coupling. rev-vdW-DF2 relaxed the crystal, with its cell and in its starting symmetry unless a mode at Γ proved clearly unstable, and the free molecule. r²SCAN-D4, r²SCAN+rVV10 and, in all but the dearest crystals, PBE0-D4 are single points on those structures. The compound is taken to stay this crystal and to evaporate whole: melting, other crystal forms, the loss of a ligand and decomposition weren't calculated, so a value doesn't show that it can be sublimed. Each molecule is in a cube that keeps it over 9 Å from its images, with a dipole correction. The crystal's k-mesh is 2×2×2 for its energies, in a primitive cell of 8.9×12.1×13.0 Å, and repeats over at least 10.5 Å for its relaxation. PBE0's exact exchange is cut off at 7 Å in both phases. No larger or smaller molecule was tried in the vapour. Its vibrations weren't calculated, so it has no vapour pressure, and the crystal's stability is untested.", "known_errors": ["In a check against measurements, rev-vdW-DF2 met our marks for enthalpies and temperatures, but missed our mark for changes between like compounds. They're mostly halides, carbonyls, cyclopentadienyls and β-diketonates, with no amide or alkoxide. Some vibrations, single points and gases' shapes were redone after its first scores.", "On 69 measured crystals the enthalpy's mean error was 13% in rev-vdW-DF2, 13% in r²SCAN-D4, 19% in r²SCAN+rVV10 and 11% in PBE0-D4, with biases of +8%, +3%, +17% and +3%. Part of that is the measurements', as two of one compound differ by 13% on average, in the 39 that have several. In rev-vdW-DF2 the change between 92 like pairs was off by 14 kJ/mol (81% of its mean size), with the right sign in 40 of the 53 changes of 10 kJ/mol or more.", "On 29, the kelvins at which a measured pressure is reached were off by 8%, 12%, 8% and 12%, in that order of methods, and the pressures by a mean 1.0, 1.6, 1.0 and 1.7 powers of ten. For the 16 metal-organics, hypothetical packings included, log10 of the calculated pressure over the measured one averaged +1.2, +1.9, +0.1 and +2.4, and 9 M(acac)3's entropies of sublimation were 12 to 20% too high, which r²SCAN+rVV10's high enthalpies offset.", "Hypothetical packings were off by 24% in 25 enthalpies and 15% in 6 temperatures, in rev-vdW-DF2. The worst temperature, ZrBr4's, was off by -44%.", "A second DFT program, our DFT code, repeated 44 early crystals' static energies on the same structures. It differed by a mean 1.5% in r²SCAN+rVV10, but was always lower in rev-vdW-DF2: by 4 to 7% for compounds with carbon, and by up to 18% for halides.", "In small crystals, 680 eV (six tested) or finer grids (five) moved the static energies by 0.6% at most. Another 3 Å on the least vacuum and the mesh's least repeat (eleven) moved them by up to 0.3%, or 2% in SbI3. A larger cell for the vibrations moved six crystals' entropies by up to 1.6%, and their lowest optical modes by up to 7%, but in 39 whose first cell had forces of over 0.04 eV/Å it moved the entropy by up to 6%, and in 17 of those a low mode by 10 to 58%. ", "For a random 30 early molecules of over 35 atoms, a longer search of the gas's shapes, from another seed, gained at most 0.6 kJ/mol (0.3% of the static energy). "], "spin": {"net_unpaired_electrons": "1", "about": "The lowest that was found in r²SCAN, for the molecule in its starting shape. It's held in both phases, with the crystal's molecules parallel.", "others_in_kJ_per_mol_above_it": {"3": 80}}, "sublimation": [{"change": "V(C8H11)2, crystal → V(C8H11)2, gas", "static_energy_kJ_per_mol": {"rev-vdW-DF2": 95.9, "r²SCAN-D4": 81.8, "r²SCAN+rVV10": 97.4, "PBE0-D4": 79.1, "range": "18.3 kJ/mol, 21% of their mean size"}, "enthalpy_at_298_K_kJ_per_mol_guessed_as_2RT_less": {"rev-vdW-DF2": 91.0, "r²SCAN-D4": 76.9, "r²SCAN+rVV10": 92.4, "PBE0-D4": 74.1, "range": "18.3 kJ/mol, 22% of their mean size"}}], "parts_of_the_first_static_energy_kJ_per_mol": {"parting_the_rigid_molecules_in_rev-vdW-DF2": 97.1, "their_relaxing_in_the_gas_in_rev-vdW-DF2": -1.2, "the_D4_term_of_r²SCAN-D4": 60.9, "the_D4_term_of_PBE0-D4": 95.1}, "in_rev-vdW-DF2": {"mean_bonds_Å": {"measured": {"V–C": 2.195}, "relaxed_crystal": {"V–C": 2.194}, "gas": {"V–C": 2.195}}, "crystal": {"density_g_per_cm3": 1.3, "short_contacts_between_molecules_Å": {"H···H": 2.17, "C···C": 3.31, "C···H": 2.86}, "space_group": "P2_1/c", "hall_symbol": "-P 2ybc", "cell_Å_and_degrees": [13.012, 8.941, 12.056, 90.0, 104.831, 90.0], "fractional_sites": "V 0.2724 0.0373 0.7348; C 0.0419 0.3099 0.5750; C 0.0355 0.1672 0.7528; C 0.3897 0.6569 0.8862; C 0.2594 0.6696 0.6921; C 0.2852 0.1554 0.5751; C 0.3861 0.0465 0.9088; C 0.1998 0.0509 0.5466; C 0.2913 0.2601 0.6657; C 0.2904 0.9771 0.9181; C 0.4392 0.9946 0.8269; C 0.1207 0.0502 0.6076; C 0.2118 0.2592 0.7269; C 0.2471 0.8565 0.8460; C 0.3956 0.8743 0.7535; C 0.1013 0.1972 0.6665; C 0.3227 0.7626 0.7936; H 0.0304 0.4170 0.6157; H 0.0877 0.3314 0.5115; H 0.9631 0.2658 0.5291; H 0.0770 0.0900 0.8207; H 0.0192 0.2720 0.7936; H 0.9586 0.1159 0.7093; H 0.3380 0.5744 0.9135; H 0.4318 0.7213 0.9622; H 0.4491 0.5959 0.8526; H 0.2101 0.7412 0.6247; H 0.2064 0.5899 0.7200; H 0.3132 0.6047 0.6532; H 0.3515 0.1449 0.5355; H 0.4140 0.1474 0.9581; H 0.2039 0.9599 0.4870; H 0.3634 0.3276 0.6948; H 0.2452 0.0304 0.9724; H 0.5064 0.0591 0.8133; H 0.0569 0.9673 0.5884; H 0.2185 0.3334 0.8007; H 0.1718 0.8062 0.8507; H 0.4331 0.8388 0.6861"}, "gas": {"V(C8H11)2": {"search": "The learned potential OrbMol-v2 relaxed 24 shaken starts, with any groups turned, and no other isomer tried. DFT relaxed the shape that it has in the crystal's start, and the potential's lowest. They ended within 0.3 kJ/mol.", "ligand_atoms_at_bonding_distance": "V has 10 C", "dipole_D_in_r²SCAN": 0.23, "structure_Å": "V 0.235 -0.031 0.188; C 1.118 -2.505 -2.783; C 0.374 -0.137 -3.160; C -2.057 2.631 2.030; C -2.953 0.481 1.092; C 0.873 -2.131 0.651; C 1.149 1.862 0.970; C -0.389 -2.156 -0.007; C 1.958 -1.406 0.087; C 0.260 2.173 -0.096; C 0.710 1.050 2.052; C -0.574 -1.464 -1.222; C 1.773 -0.709 -1.130; C -1.062 1.682 -0.090; C -0.615 0.555 2.058; C 0.674 -1.195 -2.092; C -1.691 1.331 1.276; H 2.025 -2.331 -3.386; H 1.339 -3.280 -2.035; H 0.319 -2.877 -3.447; H 0.040 0.809 -2.709; H 1.272 0.065 -3.766; H -0.420 -0.490 -3.838; H -2.802 3.207 1.456; H -1.165 3.257 2.174; H -2.482 2.392 3.020; H -2.738 -0.450 0.546; H -3.714 1.041 0.524; H -3.387 0.217 2.070; H 0.969 -2.565 1.647; H 2.200 2.143 0.894; H -1.243 -2.590 0.521; H 2.873 -1.276 0.670; H 0.664 2.667 -0.984; H 1.439 0.701 2.787; H -1.550 -1.463 -1.714; H 2.587 -0.104 -1.539; H -1.737 1.901 -0.922; H -0.941 -0.116 2.858"}}}, "run_times": ["r²SCAN single point on a molecule, to choose its spin, in VASP, 2 runs (39 atoms): 94 to 271 s each on 16 vCPUs (AMD EPYC, Intel Xeon).", "rev-vdW-DF2 relaxation of a crystal and its cell in VASP (156 atoms): 5,745 s on 16 vCPUs (Intel Xeon).", "single points on a crystal, up to r²SCAN+rVV10, in VASP (156 atoms): 1,078 s on 16 vCPUs (AMD EPYC).", "single points on a crystal, up to PBE0, in VASP (156 atoms): 17,292 s on 32 vCPUs (AMD EPYC).", "rev-vdW-DF2 single point on a molecule in its crystal's shape, in VASP (39 atoms): 1,902 s on 16 vCPUs (Intel Xeon).", "a search of a molecule's shapes, with the learned potential OrbMol-v2 (39 atoms): 126 s on 8 vCPUs (AMD EPYC).", "rev-vdW-DF2 relaxation of a molecule in VASP, 2 runs (39 atoms): 1,057 to 1,730 s each on 16 vCPUs (AMD EPYC).", "single points on a molecule, up to r²SCAN+rVV10, in VASP (39 atoms): 2,077 s on 16 vCPUs (AMD EPYC).", "single points on a molecule, up to PBE0, in VASP (39 atoms): 1,903 s on 16 vCPUs (Intel Xeon)."]}